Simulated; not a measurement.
{"material": "A free film of anatase (I4₁/amd) TiO2 with (112) faces, 6 layers of cations thick, with its lattice free, bare", "series": ["A free film of anatase (I4₁/amd) TiO2 with (112) faces, 6 layers of cations thick, bare. What changes is the strain."], "method": "Plane-wave PAW DFT in VASP 6.6.1, with static nuclei and a 600 eV cutoff, on a neutral periodic film of Ti12O24 with 14 Å of vacuum and a dipole correction. It was cut from the crystal's r²SCAN+rVV10 structure (indexed on a cell of 3.775, 3.775 and 9.530 Å at 90.0°, 90.0° and 90.0°), with a face of 5.338 × 5.462 Å at 90.0°. Energies are on a 2×2 k-mesh that is shifted off Γ. Levels are on a 2×2 one with Γ, which can miss a band's edge, and so are HSE06's energies, as differences from r²SCAN+rVV10's. One-shot HSE06 is HSE06's energy and levels on r²SCAN+rVV10's orbitals, without self-consistency. There is no vibrational energy, substrate or electrode. It began as the film that was found at that lattice with the help of the learned potential PET-MAD, whose search is in its own record, and r²SCAN+rVV10 then relaxed its atoms and its face's cell, with steps from PET-MAD. Areas are those before that, and its bonds are compared with the crystal's with that strain undone. Every atom was free, with no symmetry. The other functionals' values are single points on that structure and on its crystal's. By our own marks, a film keeps its phase if at most a twentieth of its middle layers' bonds break, as few are new, and as vectors they lie within 0.35 Å of the crystal's on average. A bond that moves by over 1.2 Å counts as broken.", "known_errors": ["r²SCAN+rVV10's bare surface energies, as means over Wulff shapes, against 17 measured on oxides, nearly all by calorimetry on powders: 28% off on average (our mark is 25%), and 7 are too large in size; the changes between them are 79% off (mark 50%), and 37 of 49 go the right way. This missed our marks. The measurements disagree too: monoclinic ZrO2 has 3.45 J/m² by its heat of solution (Radha et al., 2009), and 1.93 by that of adsorbing water (Drazin and Castro, 2015).", "r²SCAN+rVV10's shifts of the outer atoms, against 18 from diffraction on TiO2, Al2O3, MgO and ZnO: 64% off on average (our mark is 40%), and 12 are too large in size; 16 of 18 have the right sign. This missed our marks.", "The crystals' ionisation energies in HSE06, one-shot or self-consistent, against 9 from photoemission on oxides and GaN: 7% off on average (our mark is 10%), and 3 are too large in size; the changes between them are 71% off (mark 50%), and 24 of 27 go the right way. This missed our marks.", "A search with twice the effort, from another seed, found a lower form, by over 0.02 J/m², in 0 of 40 bare films that keep their phase. The largest gain was 0.00 J/m², or 0% of their mean surface energy.", "The records give the forms so found, but a film with no such start may have missed as much.", "In PBEsol, Quantum ESPRESSO's energies for each area differ from VASP's by 1.1% on average, in 82 of our bare films.", "On average over the 83 of our bare TiO2 films that had both, one-shot HSE06 differs from self-consistent HSE06 by 1.2% in the energy for each area, -0.04 eV (-0.4%) in the ionisation energy and +0.40 eV (+10.1%) in the gap.", "All these functionals put the anatase, brookite and α-PbO₂-type crystals under rutile, but calorimetry has the first two 27 and 7 meV per cation over it (Ranade et al., 2002), so comparisons of TiO2's phases are biased against rutile."], "thickness_at_the_crystal's_density_nm": 1.4, "r²SCAN+rVV10_phase": "Of the 36 bonds that its middle has as cut, it has broken 0, and it has made 0 new. As vectors they lie 0.08 Å from the crystal's. The coordination there is 5.9. So it keeps its phase.", "energies": {"about": "The film's energy over that of its crystal, for the area of its two faces, so it's their mean.", "surface_energy_J_per_m2": {"r²SCAN+rVV10": 1.171, "r²SCAN": 0.977, "PBEsol": 0.867, "LDA": 1.091, "one-shot HSE06": 0.853, "HSE06": 0.866, "spread_as_percent_of_the_main_value": 27}, "the_compound's_usual_phase": "rutile (P4₂/mnm)", "the_film's_energy_over_that_phase's_crystal_meV_per_cation": {"r²SCAN+rVV10": 351.0, "r²SCAN": 253.7, "PBEsol": 199.6, "LDA": 294.9, "one-shot HSE06": 168.1, "HSE06": 171.0}, "its_own_crystal's_part_of_that_meV_per_cation": {"r²SCAN+rVV10": -4.3, "r²SCAN": -42.5, "PBEsol": -63.4, "LDA": -35.8, "one-shot HSE06": -90.5, "HSE06": -91.7}}, "r²SCAN+rVV10_stress": {"principal_strains_percent": [1.37, -0.29], "energy_gained_by_freeing_the_lattice_meV_per_cation": 2.8}, "levels_eV": {"the_top's_vacuum_over_the_bottom's": {"r²SCAN+rVV10": 0.0, "r²SCAN": 0.0, "PBEsol": 0.0, "LDA": 0.0, "HSE06": 0.0}, "about_the_edges": "Against the vacuum beside each face. The film's own edges are its last filled and first empty levels, wherever in the film they lie. The crystal's edges are those of the bulk, placed by the mean potential at the middle layers' cations, so they leave out surface states and confinement.", "the_film's_own_edges": {"r²SCAN+rVV10": {"top": {"ionisation_energy": 8.18, "electron_affinity": 5.49}, "bottom": {"ionisation_energy": 8.19, "electron_affinity": 5.49}, "gap": 2.69}, "one-shot HSE06": {"top": {"ionisation_energy": 8.87, "electron_affinity": 4.66}, "bottom": {"ionisation_energy": 8.88, "electron_affinity": 4.67}, "gap": 4.21}, "HSE06": {"top": {"ionisation_energy": 8.94, "electron_affinity": 5.11}, "bottom": {"ionisation_energy": 8.95, "electron_affinity": 5.12}, "gap": 3.83}}, "the_crystal's_edges": {"r²SCAN+rVV10": {"top": {"ionisation_energy": 8.2, "electron_affinity": 5.66}, "bottom": {"ionisation_energy": 8.2, "electron_affinity": 5.66}, "gap": 2.54}, "one-shot HSE06": {"top": {"ionisation_energy": 8.89, "electron_affinity": 4.83}, "bottom": {"ionisation_energy": 8.9, "electron_affinity": 4.83}, "gap": 4.06}, "HSE06": {"top": {"ionisation_energy": 8.97, "electron_affinity": 5.3}, "bottom": {"ionisation_energy": 8.98, "electron_affinity": 5.3}, "gap": 3.68}}}, "r²SCAN+rVV10_structure": {"about": "Coordinations are Hoppe's effective ones, with their weighted bond lengths. An anion's charge is Bader's, with its hydrogens'. A face's anions are those down to 1.2 Å under its outer layer of cations.", "space_group_within_0.05_A": "P2_1/c", "its_cut_leaves_two_like_faces": true, "the_crystal": {"coordination": 6.0, "bond_A": 1.945, "bader_charge_e": 2.36, "anions": ["4 O on 3 cations at 1.95 Å, -1.18 e"]}, "layers_of_cations_from_the_top": {"coordination": [4.2, 5.9, 5.9, 5.9, 5.9, 4.2], "bond_A": [1.856, 1.941, 1.946, 1.946, 1.941, 1.856], "bader_charge_e": [2.25, 2.35, 2.35, 2.35, 2.35, 2.25]}, "spacings_between_them_A": [2.257, 2.303, 2.298, 2.303, 2.257], "their_changes_from_the_crystal's_percent": [-3.1, -1.1, -1.3, -1.1, -3.1], "each_face's_anions_and_any_foreign_ones_inside": {"top": ["2 O on 2 cations at 1.84 Å, -1.07 e", "2 O on 3 cations at 1.95 Å, -1.15 e"], "bottom": ["2 O on 2 cations at 1.84 Å, -1.07 e", "2 O on 3 cations at 1.95 Å, -1.15 e"]}, "cell_A": [[5.411, 0.0, 0.0], [0.0, 5.446, 0.0], [0.0, 0.0, 27.4]], "fractional_positions": {"O": "0.9826 0.8861 0.7441; 0.7682 0.3861 0.7441; 0.0079 0.2619 0.6712; 0.7433 0.7619 0.6711; 0.2542 0.6437 0.6640; 0.4970 0.1437 0.6640; 0.2477 0.0205 0.5908; 0.5033 0.5205 0.5908; 0.0058 0.4030 0.5768; 0.7453 0.9029 0.5768; 0.7492 0.2709 0.5066; 0.0019 0.7710 0.5066; 0.2493 0.1469 0.4934; 0.5018 0.6470 0.4934; 0.2452 0.5149 0.4232; 0.5058 0.0150 0.4232; 0.7478 0.3974 0.4092; 0.0032 0.8974 0.4092; 0.7541 0.7742 0.3360; 0.9969 0.2742 0.3360; 0.2433 0.6560 0.3289; 0.5079 0.1560 0.3288; 0.2683 0.0318 0.2559; 0.4826 0.5318 0.2559", "Ti": "0.9609 0.6079 0.7084; 0.7902 0.1080 0.7084; 0.4819 0.8375 0.6260; 0.2692 0.3376 0.6260; 0.9881 0.0879 0.5419; 0.7630 0.5879 0.5419; 0.4881 0.3299 0.4581; 0.2629 0.8300 0.4581; 0.9819 0.5803 0.3740; 0.7691 0.0804 0.3740; 0.4609 0.8099 0.2916; 0.2901 0.3100 0.2916"}}, "run_times": ["a crystal's r²SCAN+rVV10 relaxation in VASP, with steps from PET-MAD, 2 runs (6 atoms): 218 to 370 s each on 8 vCPUs (AMD EPYC, Intel Xeon).", "a search of the faces with the learned potential PET-MAD, 2 runs (36 atoms): 166 to 312 s each on 16 vCPUs (AMD EPYC, Intel Xeon).", "a film's r²SCAN+rVV10 relaxation in VASP, with steps from PET-MAD, 2 runs (36 atoms): 891 to 1,362 s each on 16 vCPUs (AMD EPYC).", "a film's single points in VASP, in r²SCAN+rVV10, r²SCAN, PBEsol and the LDA, with Bader's charges by critic2 (36 atoms): 1,042 s on 16 vCPUs (AMD EPYC).", "a film's one-shot HSE06 single point in VASP, after one in r²SCAN+rVV10 (36 atoms): 547 s on 16 vCPUs (AMD EPYC).", "a film's HSE06 single point in VASP, after one in r²SCAN+rVV10 (36 atoms): 2,981 s on 32 vCPUs (AMD EPYC).", "a crystal's single points in VASP, in r²SCAN+rVV10, r²SCAN, PBEsol and the LDA, with Bader's charges by critic2, 3 runs (6 atoms): 137 to 302 s each on 8 vCPUs (AMD EPYC).", "a crystal's one-shot HSE06 single point in VASP, after one in r²SCAN+rVV10, 3 runs (6 atoms): 66 to 351 s each on 8 vCPUs (AMD EPYC, Intel Xeon).", "a crystal's HSE06 single point in VASP, after one in r²SCAN+rVV10, 2 runs (6 atoms): 801 to 1,172 s each on 16 vCPUs (AMD EPYC).", "a crystal's HSE06 single point in VASP, after one in r²SCAN+rVV10 (6 atoms): 2,179 s on 32 vCPUs (AMD EPYC)."]}